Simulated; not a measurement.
{"formula": "CoIrSb6", "space_group": "C2/m", "property": "electric field gradients and quadrupole couplings", "method": {"name": "r²SCAN", "program": "dft", "known_error": "These runs use's own PAW data, which differ from the ground state's."}, "notes": ["The gradients are for atoms at rest. Vzz is the tensor's principal value of largest size. A coupling is the size of eQVzz/h, for the isotope's tabulated quadrupole moment Q (Stone, IAEA, INDC(NDS)-0833, 2021). A site's number counts its element's sites in the structure's order.", "Spin–orbit coupling is left out, which can move the gradients at and beside Ir and Sb. In our tests it moved some heavy elements' by next to nothing, and Bi's in Bi₂Se₃ by over half.", "The remaining notes are on the crystal's structure and ground state.", "r²SCAN puts the magnetic metals Cr, Fe and Co too low in energy beside many of their compounds, so one that has been made can seem unstable, most of all where that element is among its competing phases.", "The ground state's two gaps alone don't show whether spin–orbit coupling has inverted the bands."], "caution": "Some of these results are doubtful; see the notes after them.", "values": {"sites": {"Co": {"Vzz_1e21_V_per_m2": -2.0, "asymmetry": 0.44, "isotope": "59Co", "quadrupole_coupling_size_MHz": 20.3, "highest_NQR_line_MHz": 4.26}, "Ir": {"Vzz_1e21_V_per_m2": -4.34, "asymmetry": 0.45, "Vzz_axis": "at 34° to its shortest bond (to Sb)", "isotope": "191Ir", "quadrupole_coupling_size_MHz": 85.7, "highest_NQR_line_MHz": 44.3}, "Sb1": {"Vzz_1e21_V_per_m2": -19.3, "asymmetry": 0.86, "isotope": "121Sb", "quadrupole_coupling_size_MHz": 253, "highest_NQR_line_MHz": 68.5}, "Sb2": {"Vzz_1e21_V_per_m2": -16.3, "asymmetry": 0.46, "isotope": "121Sb", "quadrupole_coupling_size_MHz": 215, "highest_NQR_line_MHz": 62.0}, "Sb3": {"Vzz_1e21_V_per_m2": -18.1, "asymmetry": 0.68, "isotope": "121Sb", "quadrupole_coupling_size_MHz": 238, "highest_NQR_line_MHz": 66.3}, "Sb4": {"Vzz_1e21_V_per_m2": -18.1, "asymmetry": 0.67, "isotope": "121Sb", "quadrupole_coupling_size_MHz": 238, "highest_NQR_line_MHz": 66.4}}}, "structure": {"cell": {"a": 12.962, "b": 9.204, "c": 9.195, "beta": 134.78}, "sites": [["Co", "4e", 0.25, 0.25, 0], ["Ir", "4f", 0.25, 0.25, 0.5], ["Sb", "4i", 0.1526, 0, 0.3112], ["Sb", "4i", 0.1586, 0, 0.9919], ["Sb", "8j", 0.0064, 0.337, 0.6623], ["Sb", "8j", 0.163, 0.3442, 0.1572]], "relaxed_in": "r²SCAN", "starting_structure": "a calculated one from the Alexandria database"}, "ground_state": {"method": "r²SCAN", "program": "dft", "energy_above_hull_meV_per_atom": 7, "magnetic_order": "none"}, "notes_on_the_results": {"notes": ["By Löwdin's projections in the DFT code, Ir's d orbitals hold 8.17 electrons, and dxy + dx²−y² − (dxz + dyz)/2 − dz² is −0.05, with z along the axis of Vzz. These counts move charge from anions to cations, so they compare only between sites with like neighbours, and to about 0.03 electron. A positive imbalance makes Vzz more positive, but uneven p orbitals, which aren't counted, often outweigh it.", "The gradient at Ir is less sure than the known error says.", "Where the asymmetry is near 1, Vzz's sign and axis say little.", "The remaining notes are on the crystal's structure and ground state.", "In r²SCAN, a gap as narrow as this crystal's is often half the real one, or less."]}, "run_times": {"this_property": ["r²SCAN single point with electric field gradients (16 atoms, 105 k-points): 38 s on 4 vCPUs (Intel Xeon).", "r²SCAN single point (16 atoms, 105 k-points): 23 s on 16 vCPUs (Intel Xeon).", "Together these used 8.7 vCPU-minutes."]}}